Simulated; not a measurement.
{"formula": "BiRh2Te3", "space_group": "P-3m1", "property": "plasma frequency and Fermi velocity", "method": {"name": "r²SCAN+rVV10", "program": "The DFT code and BoltzTraP2 26.3.1", "known_error": "In our tests on 28 metals, its plasma frequencies missed the measured ones by 13% in the median and were mostly too high, most of all in the magnets Fe and FeSn, at 1.7 and 2.6 times the measured."}, "notes": ["BoltzTraP2 interpolated the bands from 224 irreducible k-points. The sums over the Fermi surface are at 300 K, without spin–orbit coupling. The plasma frequency is Drude's, unscreened. All electrons are taken to have one mean free path λ, which isn't calculated. Correlations that make electrons heavier are left out."], "structure": {"cell": {"a": 7.815, "c": 5.549}, "sites": [["Bi", "2d", "1/3", "2/3", 0.2795], ["Rh", "1a", 0, 0, 0], ["Rh", "3e", 0.5, 0, 0], ["Te", "6i", 0.1683, 0.8317, 0.7522]], "relaxed_in": "r²SCAN+rVV10", "starting_structure": "a calculated one from the Alexandria database"}, "values": {"plasma_frequency_eV": 1.61, "rms_fermi_velocity_1e5_m_per_s": 3.54, "resistivity_times_mean_free_path_1e-16_ohm_m2": 73.7, "lowest_plasma_frequency_eV": 1.59, "highest_plasma_frequency_eV": 1.61, "resistivity_times_mean_free_path_along_best_axis_1e-16_ohm_m2": 72.5, "resistivity_times_mean_free_path_along_worst_axis_1e-16_ohm_m2": 74.3}, "ground_state": {"method": "r²SCAN+rVV10", "program": "dft", "energy_above_hull_meV_per_atom": 61, "magnetic_order": "none"}, "notes_on_the_results": {"notes": ["The plasma frequency is 1.61 eV in the ab plane and 1.59 along c, with a root mean square of 1.61. On their own k-mesh, these sums have 0.19 states per eV and atom at the Fermi level.", "The resistivity times λ is 74.3 × 10⁻¹⁶ Ω m² in the ab plane and 72.5 along c, with a harmonic mean of 73.7.", "The remaining notes are on the crystal's structure and ground state.", "Spin–orbit coupling takes the ground state's density of states at the Fermi level from 0.19 to 0.25 per eV per atom."]}, "run_times": {"this_property": ["r²SCAN+rVV10 single point with band energies, 5 runs (12 atoms, 175 k-points): from 9 s (bands at 37 k-points) to 25 s (bands at 224 k-points) on 16 vCPUs, summing to 85 s.", "BoltzTraP2, band interpolation and Boltzmann transport, 3 runs (12 atoms, 6 bands): from 3 s (37 irreducible k-points) to 3 s (224 irreducible k-points) on 4 vCPUs (AMD EPYC), summing to 9 s.", "Together these used 23 vCPU-minutes."]}}